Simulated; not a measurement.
{"material": "P6₃/mmc Ta₂GaC(0001) on P-3m1 PtSe₂(0001)", "family": "joints between two conductors", "design": {"substrate": "PtSe2", "film": "Ta2GaC", "fit": 1}, "method": "One abrupt interface between two stoichiometric slabs in vacuum, at 0 K, with the film strained to the substrate. Indices are on the axes of each space group's standard setting. Each crystal was relaxed beforehand in r²SCAN+rVV10 in VASP. The learned potential PET-MAD ranked its faces and endings, and with D3 chose the arrangement, and but for magnetic metals and some other magnets set the film's thinning and inner displacements and each slab's far face, which DFT holds as they are. r²SCAN+rVV10 in our DFT code (PAW, 480 eV, dipole correction) relaxed up to 6 Å on each side of the interface, and the same atoms of each slab alone, for up to three pairs of endings. The values are those of the pair with the highest work of separation less the cost of its two cuts, which is the potential's less what the bare slabs gain in DFT.", "check_against_measurements": {"summary": "The works were compared with published values for 30 pairs. The 6 pairs of solid elements, whose values rest on estimated surface energies, were 0.27 J/m² off (root mean square), but the 24 of a metal on a carbide, nitride or boride, mostly measured as liquid drops and then raised by 28% (the median by which the solid metals' calculated surface energies exceed their liquids' measured surface tensions), were 1.3 J/m² too high on average, and their differences hardly beat predicting none (1.15 against 1.26 J/m²). The work functions of 41 faces, nearly all of elements, were 0.31 eV off, and 0.11 eV too low on average. Works between other compounds, and the distance, are unchecked. About a fifth of the library was added after this comparison: most of its magnets, ordered alloys and semimetals, every crystal of over 24 atoms, and those with Pr, Nd or a noble gas.", "properties": {"work of separation": {"bar": "missed, with an error in a change of 1.18 J/m², against a bar of 0.45 and 1.44 for predicting no change", "least_change_taken_as_resolved": "1.45 J/m²"}, "contact potential": {"bar": "missed, with an error in a change of 0.41 eV, against a bar of 0.30 and 0.82 for predicting no change", "least_change_taken_as_resolved": "0.45 eV"}}}, "warnings": ["Nothing tests how far the two crystals would react in time, or whether this interface could be grown. Other faces, endings or oxygen contents can give very different values."], "caution": "Some of these results are doubtful; see the notes after them.", "substrate": {"formula": "PtSe2", "space_group": "P-3m1", "lattice_lengths_A": [3.73, 3.73, 5.346], "face": "(0001)", "cells_in_the_ending": 1, "outer_planes_before_relaxing": "Se, Pt at 1.3 Å, Se at 2.6 Å", "on_the_relaxed_bare_face": "each element's outermost atom lies at a depth of 0.0 Å for Se and 1.3 Å for Pt", "bare_work_function_eV": 4.95}, "film": {"formula": "Ta2GaC", "space_group": "P6_3/mmc", "lattice_lengths_A": [3.097, 3.097, 13.534], "face": "(0001)", "cells_in_the_ending": 1, "outer_planes_before_relaxing": "Ta, C at 1.2 Å, Ta at 2.5 Å", "on_the_relaxed_bare_face": "each element's outermost atom lies at a depth of 0.0 Å for Ta, 1.2 Å for C and 4.6 Å for Ga", "note": "The lattice lengths are the unstrained crystal's, and the bare levels the strained film's.", "bare_work_function_eV": 5.06}, "fit": "13 cells of Ta₂GaC(0001) on 9 of PtSe₂(0001), with [52-70] along [11-20], in 108.5 Å² and 185 atoms; the film is strained by +0.2% and +0.2% in the plane and −0.1% along its normal", "values": {"work_of_separation_J_per_m2": 2.32, "shortest_distance_across_A": 2.55, "contact_potential_eV": 0.11}, "standard_errors": {"contact_potential_eV": 0.19}, "definitions": {"work_of_separation_J_per_m2": "The energy to part the interface into two relaxed slabs, with the film still strained.", "shortest_distance_across_A": "The shortest distance between an atom of the substrate and one of the film.", "contact_potential_eV": "The film's work function less the substrate's, on the bare faces that join.", "standard_errors": "Rough allowances for tied endings, a field in a slab, charge in r²SCAN's bands or a semimetal's gap on the k-mesh. They aren't statistical, and leave out the method's own error."}, "search": ["the learned potential PET-MAD, with D3's dispersion, relaxed 32 placings of 2 pairs of endings, and has a work of separation of 2.59 J/m² for this one", "PtSe₂ ends, before relaxing and in one cell of its face, in Se, Pt at 1.3 Å, Se at 2.6 Å", "Ta₂GaC ends, before relaxing and in one cell of its face, in Ta, C at 1.2 Å, Ta at 2.5 Å"], "other_endings": [], "bonding": "shortest distance across 2.55 Å (Ta–Se, the film's atom first); contacts within 1.17 times their covalent radii and 0.7 Å of both atoms' shortest: Ta–Se 16.6 per nm² at 2.55–2.86 Å, Ta–Pt 0.9 per nm² at 3.33 Å", "structure": {"cell_A": [[11.191, 0.0, 0.0], [-5.595, 9.692, 0.0], [0.0, 0.0, 40.32]], "symbols": "Se Pt Se Se Pt Se Se Pt Se Se Pt Se Se Pt Se Se Pt Se Se Pt Se Se Pt Se Se Pt Se Se Pt Se Se Pt Se Se Pt Se Se Pt Se Se Pt Se Se Pt Se Se Pt Se Se Pt Se Se Pt Se Se Pt Se Se Pt Se Se Pt Se Se Pt Se Se Pt Se Se Pt Se Se Pt Se Se Pt Se Se Pt Se Ga Ta C Ta Ga Ta C Ta Ga Ta C Ta Ga Ta C Ta Ga Ta C Ta Ga Ta C Ta Ga Ta C Ta Ga Ta C Ta Ga Ta C Ta Ga Ta C Ta Ga Ta C Ta Ga Ta C Ta Ga Ta C Ta Ga Ta C Ta Ga Ta C Ta Ga Ta C Ta Ga Ta C Ta Ga Ta C Ta Ga Ta C Ta Ga Ta C Ta Ga Ta C Ta Ga Ta C Ta Ga Ta C Ta Ga Ta C Ta Ga Ta C Ta Ga Ta C Ta", "substrate_atoms": 81, "positions_from_the_learned_potential_A": [[1.87, 1.08, 6.8], [-5.59, 9.69, 8.1], [0.0, 2.15, 9.39], [1.87, 1.08, 12.09], [0.0, 0.0, 13.39], [0.0, 2.15, 14.7], [1.97, 1.13, 17.14], [11.15, 0.06, 18.47], [-0.03, 2.24, 19.67], [0.01, 4.31, 6.8], [-1.86, 3.23, 8.1], [-1.86, 5.38, 9.39], [0.0, 4.31, 12.09], [-1.87, 3.23, 13.39], [-1.87, 5.38, 14.7], [0.0, 4.37, 17.07], [-1.86, 3.23, 18.28], [-1.94, 5.31, 19.67], [-1.86, 7.54, 6.8], [-3.72, 6.46, 8.1], [-3.73, 8.61, 9.39], [-1.87, 7.54, 12.09], [-3.73, 6.46, 13.39], [-3.73, 8.61, 14.7], [-1.98, 7.59, 17.15], [7.45, 6.47, 18.39], [-3.86, 8.89, 20.04], [5.6, 1.08, 6.8], [-1.86, 9.69, 8.1], [3.73, 2.15, 9.39], [5.6, 1.08, 12.09], [-1.87, 9.69, 13.39], [3.73, 2.15, 14.7], [5.6, 0.95, 17.15], [-1.87, 9.69, 18.48], [4.04, 2.11, 20.04], [3.74, 4.31, 6.8], [1.87, 3.23, 8.1], [1.87, 5.38, 9.39], [3.73, 4.31, 12.09], [1.87, 3.23, 13.39], [1.87, 5.38, 14.7], [3.83, 4.33, 17.3], [1.88, 3.23, 18.38], [2.13, 5.08, 20.14], [1.87, 7.54, 6.8], [0.01, 6.46, 8.1], [0.0, 8.61, 9.39], [1.87, 7.54, 12.09], [0.0, 6.46, 13.39], [0.0, 8.61, 14.7], [1.84, 7.43, 17.3], [-0.04, 6.39, 18.48], [-0.2, 8.36, 20.05], [9.33, 1.08, 6.8], [1.87, 9.69, 8.1], [7.46, 2.15, 9.39], [9.33, 1.08, 12.09], [1.87, 9.69, 13.39], [7.46, 2.15, 14.7], [9.38, 1.04, 17.06], [1.87, 9.67, 18.38], [7.56, 2.12, 19.67], [7.47, 4.31, 6.8], [5.6, 3.23, 8.1], [5.6, 5.38, 9.39], [7.46, 4.31, 12.09], [5.6, 3.23, 13.39], [5.6, 5.38, 14.7], [7.41, 4.28, 17.07], [5.68, 3.23, 18.48], [5.71, 5.74, 20.14], [5.6, 7.54, 6.8], [3.74, 6.46, 8.1], [3.73, 8.61, 9.39], [5.6, 7.54, 12.09], [3.73, 6.46, 13.39], [3.73, 8.61, 14.7], [5.51, 7.6, 17.3], [3.73, 6.45, 18.68], [3.34, 8.52, 20.14], [9.76, 1.48, 33.52], [8.03, 1.98, 31.4], [9.32, 3.22, 30.17], [9.75, 1.48, 28.91], [8.03, 1.97, 26.76], [9.75, 1.47, 24.62], [9.32, 3.22, 23.4], [8.01, 2.0, 22.18], [6.74, 0.73, 33.52], [5.01, 1.23, 31.4], [6.31, 2.47, 30.17], [6.73, 0.73, 28.91], [5.02, 1.23, 26.76], [6.77, 0.7, 24.62], [6.31, 2.45, 23.42], [5.01, 1.22, 22.24], [3.3, 8.19, 33.52], [1.57, 8.68, 31.4], [8.46, 0.24, 30.17], [3.29, 8.19, 28.91], [1.57, 8.68, 26.76], [3.3, 8.16, 24.58], [8.48, 0.23, 23.35], [1.55, 8.7, 22.11], [-1.86, 9.68, 33.52], [2.0, 0.48, 31.4], [3.29, 1.73, 30.17], [-1.87, 9.68, 28.91], [2.0, 0.48, 26.76], [-1.87, 9.68, 24.66], [3.32, 1.73, 23.44], [2.02, 0.48, 22.24], [0.29, 7.44, 33.52], [-1.44, 7.94, 31.4], [-0.15, 9.18, 30.17], [0.28, 7.44, 28.91], [-1.44, 7.94, 26.76], [0.31, 7.42, 24.62], [-0.16, 9.16, 23.44], [-1.45, 7.95, 22.24], [2.44, 5.21, 33.52], [0.71, 5.7, 31.4], [2.0, 6.95, 30.17], [2.43, 5.2, 28.91], [0.71, 5.7, 26.76], [2.46, 5.23, 24.58], [2.0, 6.95, 23.29], [0.68, 5.69, 22.16], [-4.88, 8.93, 33.52], [4.58, 9.43, 31.4], [0.28, 0.98, 30.17], [-4.89, 8.93, 28.91], [4.59, 9.43, 26.76], [-4.92, 8.92, 24.62], [0.3, 1.0, 23.42], [4.59, 9.46, 22.15], [-2.73, 6.7, 33.52], [6.74, 7.19, 31.4], [-3.16, 8.44, 30.17], [-2.73, 6.7, 28.91], [6.74, 7.19, 26.76], [-2.78, 6.69, 24.62], [-3.18, 8.46, 23.44], [6.77, 7.21, 22.11], [-0.57, 4.46, 33.52], [-2.3, 4.96, 31.4], [-1.01, 6.2, 30.17], [-0.58, 4.46, 28.91], [-2.3, 4.96, 26.76], [-0.57, 4.47, 24.63], [-1.03, 6.21, 23.42], [-2.27, 4.97, 22.18], [1.58, 2.22, 33.52], [-0.15, 2.72, 31.4], [1.14, 3.96, 30.17], [1.57, 2.22, 28.91], [-0.15, 2.72, 26.76], [1.59, 2.28, 24.62], [1.14, 3.98, 23.35], [-0.16, 2.69, 22.18], [5.45, 5.95, 33.52], [3.72, 6.45, 31.4], [5.02, 7.69, 30.17], [5.44, 5.95, 28.91], [3.72, 6.45, 26.76], [5.41, 5.97, 24.58], [5.02, 7.69, 23.29], [3.73, 6.45, 22.04], [7.6, 3.71, 33.52], [5.88, 4.21, 31.4], [7.17, 5.45, 30.17], [7.6, 3.71, 28.91], [5.88, 4.21, 26.76], [7.59, 3.72, 24.63], [7.15, 5.44, 23.35], [5.91, 4.19, 22.16], [4.59, 2.97, 33.52], [2.86, 3.47, 31.4], [4.15, 4.71, 30.17], [4.58, 2.97, 28.91], [2.86, 3.46, 26.76], [4.59, 3.01, 24.62], [4.15, 4.71, 23.29], [2.87, 3.43, 22.11]], "relaxed_positions_A": [[1.87, 1.08, 6.8], [-5.59, 9.69, 8.1], [0.0, 2.15, 9.39], [1.87, 1.08, 12.09], [0.0, 0.0, 13.39], [0.0, 2.15, 14.7], [1.97, 1.15, 17.13], [11.22, 0.08, 18.41], [-0.02, 2.25, 19.67], [0.01, 4.31, 6.8], [-1.86, 3.23, 8.1], [-1.86, 5.38, 9.39], [0.0, 4.31, 12.09], [-1.87, 3.23, 13.39], [-1.87, 5.38, 14.7], [0.03, 4.39, 17.09], [-1.86, 3.23, 18.27], [-1.93, 5.31, 19.68], [-1.86, 7.54, 6.8], [-3.72, 6.46, 8.1], [-3.73, 8.61, 9.39], [-1.87, 7.54, 12.09], [-3.73, 6.46, 13.39], [-3.73, 8.61, 14.7], [-1.98, 7.58, 17.12], [7.44, 6.44, 18.39], [-3.81, 8.9, 20.03], [5.6, 1.08, 6.8], [-1.86, 9.69, 8.1], [3.73, 2.15, 9.39], [5.6, 1.08, 12.09], [-1.87, 9.69, 13.39], [3.73, 2.15, 14.7], [5.61, 0.94, 17.13], [-1.87, 9.68, 18.43], [4.04, 2.04, 20.04], [3.74, 4.31, 6.8], [1.87, 3.23, 8.1], [1.87, 5.38, 9.39], [3.73, 4.31, 12.09], [1.87, 3.23, 13.39], [1.87, 5.38, 14.7], [3.84, 4.35, 17.32], [1.86, 3.25, 18.37], [2.11, 5.08, 20.19], [1.87, 7.54, 6.8], [0.01, 6.46, 8.1], [0.0, 8.61, 9.39], [1.87, 7.54, 12.09], [0.0, 6.46, 13.39], [0.0, 8.61, 14.7], [1.86, 7.42, 17.33], [-0.08, 6.44, 18.43], [-0.24, 8.38, 20.05], [9.33, 1.08, 6.8], [1.87, 9.69, 8.1], [7.46, 2.15, 9.39], [9.33, 1.08, 12.09], [1.87, 9.69, 13.39], [7.46, 2.15, 14.7], [9.4, 1.02, 17.08], [1.9, 9.69, 18.36], [7.56, 2.13, 19.67], [7.47, 4.31, 6.8], [5.6, 3.23, 8.1], [5.6, 5.38, 9.39], [7.46, 4.31, 12.09], [5.6, 3.23, 13.39], [5.6, 5.38, 14.7], [7.38, 4.3, 17.1], [5.66, 3.16, 18.42], [5.73, 5.72, 20.18], [5.6, 7.54, 6.8], [3.74, 6.46, 8.1], [3.73, 8.61, 9.39], [5.6, 7.54, 12.09], [3.73, 6.46, 13.39], [3.73, 8.61, 14.7], [5.49, 7.59, 17.33], [3.73, 6.45, 18.75], [3.35, 8.55, 20.18], [9.76, 1.48, 33.55], [8.03, 1.97, 31.42], [9.32, 3.22, 30.19], [9.75, 1.48, 28.94], [8.03, 1.97, 26.79], [9.75, 1.48, 24.65], [9.32, 3.22, 23.41], [8.02, 1.98, 22.2], [6.74, 0.73, 33.55], [5.01, 1.23, 31.42], [6.31, 2.47, 30.19], [6.73, 0.73, 28.94], [5.01, 1.23, 26.79], [6.76, 0.7, 24.64], [6.32, 2.45, 23.43], [5.03, 1.22, 22.26], [3.3, 8.19, 33.55], [1.57, 8.68, 31.42], [8.46, 0.24, 30.19], [3.29, 8.19, 28.94], [1.57, 8.68, 26.79], [3.29, 8.17, 24.61], [8.46, 0.22, 23.38], [1.53, 8.68, 22.15], [-1.87, 9.68, 33.55], [2.0, 0.48, 31.42], [3.29, 1.73, 30.19], [-1.88, 9.68, 28.94], [2.0, 0.48, 26.79], [-1.88, 9.68, 24.67], [3.31, 1.72, 23.44], [2.01, 0.49, 22.25], [0.29, 7.44, 33.55], [-1.44, 7.94, 31.42], [-0.15, 9.18, 30.19], [0.28, 7.44, 28.94], [-1.44, 7.94, 26.79], [0.29, 7.44, 24.65], [-0.17, 9.17, 23.44], [-1.45, 7.93, 22.26], [2.44, 5.2, 33.55], [0.71, 5.7, 31.42], [2.0, 6.94, 30.19], [2.43, 5.2, 28.94], [0.71, 5.7, 26.79], [2.45, 5.22, 24.6], [2.0, 6.95, 23.35], [0.68, 5.7, 22.22], [-4.88, 8.93, 33.55], [4.58, 9.43, 31.42], [0.28, 0.98, 30.19], [-4.89, 8.93, 28.94], [4.58, 9.43, 26.79], [-4.91, 8.93, 24.64], [0.3, 0.99, 23.43], [4.59, 9.45, 22.22], [-2.73, 6.7, 33.55], [6.73, 7.19, 31.42], [-3.16, 8.44, 30.19], [-2.74, 6.7, 28.94], [6.74, 7.19, 26.79], [-2.78, 6.69, 24.64], [-3.17, 8.45, 23.44], [6.76, 7.22, 22.15], [-0.57, 4.46, 33.55], [-2.3, 4.96, 31.42], [-1.01, 6.2, 30.19], [-0.58, 4.46, 28.94], [-2.3, 4.96, 26.79], [-0.59, 4.47, 24.64], [-1.04, 6.2, 23.44], [-2.29, 4.96, 22.21], [1.58, 2.22, 33.55], [-0.15, 2.72, 31.42], [1.14, 3.96, 30.19], [1.57, 2.22, 28.94], [-0.15, 2.72, 26.79], [1.58, 2.26, 24.64], [1.14, 3.97, 23.38], [-0.15, 2.7, 22.21], [5.45, 5.95, 33.55], [3.72, 6.45, 31.42], [5.01, 7.69, 30.19], [5.44, 5.95, 28.94], [3.72, 6.45, 26.79], [5.41, 5.96, 24.61], [5.02, 7.69, 23.35], [3.73, 6.44, 22.07], [7.6, 3.71, 33.55], [5.87, 4.21, 31.42], [7.17, 5.45, 30.19], [7.59, 3.71, 28.94], [5.87, 4.21, 26.79], [7.58, 3.71, 24.65], [7.15, 5.45, 23.39], [5.9, 4.19, 22.22], [4.59, 2.97, 33.55], [2.86, 3.47, 31.42], [4.15, 4.71, 30.19], [4.58, 2.97, 28.94], [2.86, 3.46, 26.79], [4.58, 2.99, 24.64], [4.15, 4.7, 23.35], [2.88, 3.42, 22.14]], "largest_force_eV_per_A": 0.054}, "notes_on_the_results": {"warnings": ["PtSe₂ has few states at its Fermi level, which its faces, strain or doping can therefore move, and it's calculated without spin–orbit coupling. On this k-mesh its slab shows a gap of 0.38 eV, within which that level is unsure, and the standard errors allow half of it.", "The calculated cell of PtSe₂ differs in shape from its measured one by over 5%, so the fit and the strains may not be the real crystal's."]}, "run_times": ["structure search with the learned potential PET-MAD and D3 (185 atoms): 346 s on 16 vCPUs (AMD EPYC).", "r²SCAN+rVV10 relaxation of a slab in our DFT code, 3 runs (81 to 185 atoms): 84 to 695 s each on 16 vCPUs (Intel Xeon).", "r²SCAN+rVV10 single point of a slab in our DFT code (185 atoms): 374 s on 60 vCPUs (AMD EPYC).", "r²SCAN+rVV10 single point of a slab in our DFT code, 2 runs (81 to 104 atoms): 76 to 467 s each on 16 vCPUs (Intel Xeon)."]}